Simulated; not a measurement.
{"series": "addition to dangling bonds, as the site's atoms change (reaction: SiCl₂(g) → SiCl₂*; crystal: Si; face: (001)-2×1; cover of the other sites: H; site: the two atoms of one dimer)", "what_changes": "the site's atoms", "about": "These values are gathered from the members' own records, and the series may have further members that aren't given here. A pair of members is compared in the methods that have both. The methods disagree on it if two put it in opposite orders, each by more than any stated margin, and it's otherwise too close to tell if one is within that margin. Signs are counted likewise. A percentage is null where the mean size is within the margin. Agreement between methods doesn't show that they're right.", "quantities": [{"quantity": "the reaction energy, in eV", "methods_and_checks": ["Plane-wave PAW DFT on slabs in the DFT code, with no zero-point terms. A learned potential proposed the structures, r²SCAN+rVV10 converged them, and any other method is a single point on those. This sort of step missed our check against measurements. Against the measured activation energy of acetylene's sticking on Si(001), with zero-point terms added and the lowest of our mechanisms, r²SCAN+rVV10 was 0.50 eV too low (311% of its size). On the same structures the error was 0.48 eV (302%) in HSE06-D3(BJ), 0.41 eV (255%) in rev-vdW-DF2, 0.01 eV (6%) in RPBE. An apparent activation energy of sticking is only a rough measure of the saddle's energy from the gas. RPBE has no dispersion term, so can put a state that dispersion binds, as it does a large adsorbed molecule, far too high. The methods' agreement is therefore also counted without it. A value “on a cluster” is a hybrid's on the slab, corrected to the named method on a cluster that is cut from it, and so isn't independent of that hybrid's."], "members": [{"member": "at the two atoms of one dimer (bare Ge and bare Ge)", "r²SCAN+rVV10": -2.49, "HSE06-D3(BJ)": -2.5, "rev-vdW-DF2": -1.96, "RPBE": -1.38, "ωB97M-V on a cluster": -2.16}, {"member": "at the two atoms of one dimer (bare Si and bare Si)", "note": "Its own record lists a doubt. In its adsorbed state a bond of the gas is already over 20% longer.", "r²SCAN+rVV10": -2.84, "CCSD(T) on a cluster": -2.63, "HSE06-D3(BJ)": -2.86, "rev-vdW-DF2": -2.38, "RPBE": -1.85, "ωB97M-V on a cluster": -2.49}], "agreement": {"margin": 0.03, "all methods but RPBE and ωB97M-V on a cluster and CCSD(T) on a cluster": {"on_each_member's_sign": {"agree": 2, "disagree": 0}, "on_each_pair's_order": {"agree": 1, "disagree": 0}}, "all methods": {"on_each_member's_sign": {"agree": 2, "disagree": 0}, "on_each_pair's_order": {"agree": 1, "disagree": 0}}, "HSE06-D3(BJ) against r²SCAN+rVV10": {"on_each_member's_sign": {"agree": 2, "disagree": 0}, "on_each_pair's_order": {"agree": 1, "disagree": 0}, "mean_difference": -0.015, "mean_absolute_difference_as_percent_of_the_mean_size": 0.6, "mean_absolute_difference_in_changes_between_members_as_percent_of_their_mean_size": 2.9}, "rev-vdW-DF2 against r²SCAN+rVV10": {"on_each_member's_sign": {"agree": 2, "disagree": 0}, "on_each_pair's_order": {"agree": 1, "disagree": 0}, "mean_difference": 0.495, "mean_absolute_difference_as_percent_of_the_mean_size": 18.6, "mean_absolute_difference_in_changes_between_members_as_percent_of_their_mean_size": 20.0}, "RPBE against r²SCAN+rVV10": {"on_each_member's_sign": {"agree": 2, "disagree": 0}, "on_each_pair's_order": {"agree": 1, "disagree": 0}, "mean_difference": 1.05, "mean_absolute_difference_as_percent_of_the_mean_size": 39.4, "mean_absolute_difference_in_changes_between_members_as_percent_of_their_mean_size": 34.3}, "ωB97M-V on a cluster against r²SCAN+rVV10": {"on_each_member's_sign": {"agree": 2, "disagree": 0}, "on_each_pair's_order": {"agree": 1, "disagree": 0}, "mean_difference": 0.34, "mean_absolute_difference_as_percent_of_the_mean_size": 12.8, "mean_absolute_difference_in_changes_between_members_as_percent_of_their_mean_size": 5.7}}}]}